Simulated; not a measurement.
{"formula": "ZrTe5", "space_group": "Cm", "property": "Seebeck coefficient against doping and temperature", "of": {"carriers": "holes"}, "method": {"name": "Boltzmann equation at a constant relaxation time, on r²SCAN's bands with spin–orbit coupling and without rVV10", "program": "The DFT code and BoltzTraP2 26.3.1", "known_error": "In our tests on 18 doped crystals with gaps under 1 eV in r²SCAN, it missed 76 measured coefficients by 24 μV/K in the median, and nine in ten by under 100."}, "notes": ["The undoped values hang on the gap, and the coefficient above all on the assumption that electrons and holes have the same relaxation time.", "Each mass is that of one parabolic band with as many holes and the same conductivity or Seebeck coefficient. Those are of the holes alone, and count the undoped crystal's own among them.", "The values without an axis are for grains of all orientations side by side. In so low a symmetry the axes are the conductivity's principal ones, which are found anew at each doping and temperature.", "While one sign of carrier conducts, the coefficient depends on how the relaxation time changes with energy, and not on its length. The second set of values has scattering in proportion to the density of states, which in doped crystals missed measurements by more, nearly always falling short, and sometimes had the wrong sign.", "The highest power factor is sought among the dopings of 10¹⁷ to 10²¹ per cm³ that give the coefficient the carriers' own sign, and leave the Fermi level within 0.5 eV of the gap.", "Doping only moves the Fermi level in the static crystal's bands, which is crude at 10²¹ per cm³. Phonon drag and polarons are left out, and whether the crystal can be so doped or so heated isn't calculated.", "The remaining notes are on the crystal's structure and ground state.", "With spin–orbit coupling a gap in r²SCAN+rVV10 is usually too narrow, so it needn't be nearer the real one than the gap without."], "caution": "Some of these results are doubtful; see the notes after them.", "values": {"net_doping_per_cm3": [1e+18, 1e+19, 1e+20, 1e+21], "seebeck_coefficient_microvolt_per_K": {"300 K": [409, 252, 93, 26], "600 K": [46, 212, 156, 48], "900 K": [13, 57, 175, 71]}, "seebeck_coefficient_with_scattering_by_density_of_states_microvolt_per_K": {"300 K": [276, 137, 59, -20], "600 K": [46, 148, 97, -26], "900 K": [54, 75, 111, -12]}, "seebeck_coefficient_by_axis_microvolt_per_K": {"best conducting": {"300 K": [431, 267, 95, 24], "600 K": [68, 226, 158, 41], "900 K": [23, 67, 176, 60]}, "second": {"300 K": [394, 238, 91, 27], "600 K": [32, 201, 153, 52], "900 K": [7, 50, 173, 79]}, "third": {"300 K": [342, 209, 81, 58], "600 K": [-54, 140, 156, 98], "900 K": [-43, 3, 185, 128]}}, "conductivity_over_relaxation_time_1e18_per_ohm_m_s": {"300 K": [0.13, 1.2, 9.7, 48], "600 K": [0.95, 1.3, 8.6, 45], "900 K": [3.5, 3.6, 7.8, 41]}, "conductivity_over_relaxation_time_by_axis_1e18_per_ohm_m_s": {"best conducting": {"300 K": [0.19, 1.8, 16, 82], "600 K": [1.5, 2.1, 14, 74], "900 K": [5.5, 5.7, 13, 66]}, "second": {"300 K": [0.18, 1.6, 12, 57], "600 K": [1.2, 1.7, 11, 55], "900 K": [4.5, 4.6, 9.7, 51]}, "third": {"300 K": [0.02, 0.15, 0.92, 6.0], "600 K": [0.14, 0.16, 0.85, 6.3], "900 K": [0.46, 0.46, 0.85, 6.2]}}, "undoped_seebeck_coefficient_microvolt_per_K": {"300 K": 42, "600 K": 16, "900 K": 8}, "undoped_seebeck_coefficient_with_scattering_by_density_of_states_microvolt_per_K": {"300 K": null, "600 K": 28, "900 K": 52}, "undoped_seebeck_coefficient_by_axis_microvolt_per_K": {"best conducting": {"300 K": 61, "600 K": 38, "900 K": 18}, "second": {"300 K": 46, "600 K": 2, "900 K": 2}, "third": {"300 K": -106, "600 K": -81, "900 K": -48}}, "undoped_conductivity_over_relaxation_time_1e18_per_ohm_m_s": {"300 K": 0.04, "600 K": 0.94, "900 K": 3.5}, "undoped_conductivity_over_relaxation_time_by_axis_1e18_per_ohm_m_s": {"best conducting": {"300 K": 0.056, "600 K": 1.4, "900 K": 5.5}, "second": {"300 K": 0.054, "600 K": 1.2, "900 K": 4.5}, "third": {"300 K": 0.0082, "600 K": 0.14, "900 K": 0.46}}, "undoped_carriers_of_each_sign_per_cm3": {"300 K": 1.7e+17, "600 K": 5.3e+18, "900 K": 2.5e+19}, "fermi_level_below_the_valence_band_top_eV": {"300 K": [-0.05, 0.01, 0.11, 0.37], "600 K": [-0.09, -0.05, 0.08, 0.35], "900 K": [-0.09, -0.07, 0.04, 0.33]}, "conductivity_mass_in_electron_masses": {"300 K": [0.23, 0.24, 0.29, 0.58], "600 K": [0.29, 0.3, 0.33, 0.63], "900 K": [0.37, 0.37, 0.39, 0.69]}, "seebeck_mass_in_electron_masses": {"300 K": [0.65, 0.69, 0.71, 0.88], "600 K": [0.7, 0.7, 0.7, 0.81], "900 K": [0.73, 0.73, 0.74, 0.82]}, "highest_power_factor_over_relaxation_time_1e10_W_per_m_K2_s": {"300 K": 9.7, "600 K": 21, "900 K": 30}, "doping_at_that_power_factor_per_cm3": {"300 K": 4e+19, "600 K": 1e+20, "900 K": 3e+20}, "seebeck_coefficient_at_that_power_factor_microvolt_per_K": {"300 K": 151, "600 K": 153, "900 K": 137}, "gap_of_these_bands_eV": 0.19}, "structure": {"cell": {"a": 13.897, "b": 3.998, "c": 8.904, "beta": 127.44}, "sites": [["Zr", "2a", 0, 0, 0], ["Te", "2a", 0.0572, 0, 0.7295], ["Te", "2a", 0.3664, 0, 0.681], ["Te", "2a", 0.5167, 0, 0.2618], ["Te", "2a", 0.6951, 0, 0.191], ["Te", "2a", 0.7523, 0, 0.9094]], "relaxed_in": "r²SCAN+rVV10", "starting_structure": "a calculated one from the Alexandria database"}, "ground_state": {"method": "r²SCAN+rVV10", "program": "dft", "energy_above_hull_meV_per_atom": 41, "magnetic_order": "none"}, "notes_on_the_results": {"notes": ["The undoped crystal's own electrons and holes change the coefficient by 10 μV/K or more up to 10¹⁸ per cm³ at 300 K, up to 10¹⁹ at 600 K and up to 10²⁰ at 900 K, and the second set's often at heavier doping and lower temperature too. Those values hang on the gap, and on giving electrons and holes the same relaxation time. r²SCAN usually makes a gap too narrow. HSE06 gives these bands a gap of 0.29 eV.", "The bands have a gap of 0.19 eV, against a gap of 0.42 eV without spin–orbit coupling.", "Within 0.3 eV of their top, the valence bands have maxima at a point near k = (1.01, 0.03, −0.48) (2 valleys, in one spin–orbit branch) and at a point near k = (0, 0.1, 0.45) (2 valleys, in one spin–orbit branch, 0.03 eV lower). Here k is in the reciprocal axes of the conventional cell. Valleys with a barrier of under 15 meV between them count as one. Where the coupling parts the spins, a valley that is named for a point may lie beside it. Where two bands cross, the interpolation can make the crossing look like a valley.", "The sums count the calculated bands' states within 1.2 eV of the band edges, with BoltzTraP2's limit on the Fermi function's argument (fd._FD_XMAX) set to 60. For the second set, our script finds the mean squared velocity at each energy in bins of 0.005 meV, on up to eight randomly shifted k-meshes.", "BoltzTraP2 interpolated the bands from 583 k-points that symmetry leaves distinct, and misses further points near the edges by about 6 meV. As a check, the sums were repeated with those further points in the interpolation, and on a coarser mesh of the interpolated bands, each time with other random shifts. That changes the given tables of Seebeck coefficients and conductivities by 10% or less, with a coefficient's size taken as at least 86 μV/K and at most 500. Any that it changes by over 10%, or doesn't give, is null, as is an axis's coefficient wherever its conductivity is. So is any mass or power factor that rests on one, or itself changes by over 10%, or whose best doping isn't settled.", "The remaining notes are on the crystal's structure and ground state.", "The crystal lies 41 meV per atom above another structure of this formula, one from the Materials Project in space group Cmcm.", "In r²SCAN+rVV10, a gap as narrow as this crystal's is often half the real one, or less."]}, "run_times": {"this_property": ["r²SCAN single point, 2 runs (6 atoms): 7 s (48 k-points) and 15 s (225 k-points) on 4 vCPUs (AMD EPYC).", "r²SCAN single point with band energies (6 atoms, 135 k-points, bands at 184 k-points): 12 s on 16 vCPUs (AMD EPYC).", "r²SCAN single point with band energies, 4 runs (6 atoms, 135 k-points): from 11 s (bands at 20 k-points) to 16 s (bands at 16 k-points) on 4 vCPUs (AMD EPYC), summing to 53 s.", "r²SCAN+SOC single point with band energies, 3 runs (6 atoms, 108 k-points): from 23 s (bands at 64 k-points) to 73 s (bands at 296 k-points) on 16 vCPUs (AMD EPYC), summing to 2.6 min.", "BoltzTraP2, band interpolation and Boltzmann transport, 3 runs (6 atoms, 14 bands): from 16 s to 37 s (both of those: 583 irreducible k-points) on 4 vCPUs (AMD EPYC), summing to 71 s.", "BoltzTraP2, band interpolation and search for valleys (6 atoms, 14 bands, 583 irreducible k-points): 5 s on 4 vCPUs (AMD EPYC).", "Together these used 55 vCPU-minutes."]}}